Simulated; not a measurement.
{"formula": "La2MgMoO6", "space_group": "P2_1/c", "property": "magnetic ordering temperature, exchange couplings and magnons", "method": {"name": "r²SCAN+U (U = 2.7 eV on Mo) fit to collinear orders' energies, with a classical Monte Carlo", "program": "The DFT code and UppASD 6.0.2", "known_error": "On oxides and fluorides with a U it was mostly too low, and came within a quarter of the measured ordering temperature for 7 of 9 in our first test but only 1 of 11 in a second, where it gave 0.1 to 2 times the measured one, and it was far too high for a ferromagnetic iodide."}, "notes": ["These values belong to the calculated collinear order, which may well not be the real one, and another order would have others.", "The couplings are from the energies of collinear orders, with the relaxed crystal held. 17 runs were made, in cells of up to 40 atoms. The k-meshes have 16 to 36 points.", "The model leaves out anisotropy, which can hold a collinear order against a small gain.", "The Curie–Weiss temperature is much rougher than an ordering temperature, and can have the wrong sign where couplings compete.", "A coupling's neighbours are the number of such pairs that an atom of its first site has, on average.", "With the same couplings, quantum spins S would have mean-field and Curie–Weiss temperatures (S + 1)/S times as large as these classical ones.", "With a U the couplings and magnons may still be too strong. Classical spins order too low, which can hide that in the temperature.", "The remaining notes are on the crystal's structure and ground state.", "The gap in r²SCAN+U may be too narrow, but a U on Mo or W can also open a gap in a crystal that is really a metal.", "r²SCAN+U can choose the wrong magnetic order, or give one to a crystal that really has none."], "caution": "Some of these results are doubtful; see the notes after them.", "structure": {"cell": {"a": 5.643, "b": 5.705, "c": 9.675, "beta": 125.12}, "sites": [["La", "4e", 0.2356, 0.0417, 0.7477], ["Mg", "2a", 0, 0, 0], ["Mo", "2d", 0.5, 0, 0.5], ["O", "4e", 0.1556, 0.2099, 0.4508], ["O", "4e", 0.25, 0.7159, 0.4536], ["O", "4e", 0.342, 0.0222, 0.2538]], "relaxed_in": "r²SCAN+U (U = 2.7 eV on Mo)", "starting_structure": "a calculated one from the Alexandria database"}, "values": {"neel_temperature_K": null, "mean_field_temperature_K": null, "curie_weiss_temperature_K": -1.3, "model_keeps_the_order": false, "magnon_bandwidth_meV": null, "mean_spins_with_what_they_induce_μB": {"Mo": 2.0}, "chief_couplings": [{"pair": "Mo–Mo", "distance_Å": 5.62, "neighbours": 4, "spins": "half opposed", "J_meV": 0.09}, {"pair": "Mo–Mo", "distance_Å": 5.65, "neighbours": 4, "spins": "half opposed", "J_meV": 0.29}, {"pair": "Mo–Mo", "distance_Å": 5.65, "neighbours": 2, "spins": "parallel", "J_meV": 0.01}, {"pair": "Mo–Mo", "distance_Å": 5.7, "neighbours": 2, "spins": "opposed", "J_meV": -0.93}, {"pair": "Mo–Mo", "distance_Å": 7.91, "neighbours": 2, "spins": "parallel", "J_meV": 0.01}, {"pair": "Mo–Mo", "distance_Å": 8.02, "neighbours": 2, "spins": "opposed", "J_meV": -0.01}]}, "ground_state": {"method": "r²SCAN+U", "program": "dft", "energy_above_hull_meV_per_atom": 0, "magnetic_order": "antiferromagnetic"}, "notes_on_the_results": {"notes": ["They are fitted to E = −Σ J e·e over pairs of unit vectors, so a positive J favours parallel spins. There are 6 couplings, out to 8.0 Å, which take in those of longer bonds. The fit has no separate term for one bond within that reach, at 8.02 Å, so its coupling is either missing or taken in by others. The fit misses the energies by 0.01 meV per spin, where those energies span 2.7 meV per spin.", "All of one atom's couplings add up to: Mo +1.92 meV. In such a sum each counts as positive where it favours this order. In the model, parallel spins lie 1.1 meV per spin above this order, with the structure held.", "Cooled in UppASD, the model ends in a spiral or canted state, 0.08 meV per spin below this order. That gain is 7.4% of the cooled state's energy. In that state the Mo–Mo pairs at 5.65 Å that are opposed in this order have a mean cosine of +0.19, and the Mo–Mo pairs at 5.65 Å that are parallel in this order have a mean cosine of +0.60.", "In a classical Monte Carlo (UppASD) the cooled state orders at 2.8 K, against 8.0 K in mean field. Since that state isn't the collinear order that was calculated, neither of its temperatures is given as a value."]}, "run_times": {"this_property": ["r²SCAN+U single point, 16 runs (spin-polarised): from 10 s (20 atoms, 36 k-points) to 31 s (40 atoms, 16 k-points) on 16 vCPUs (AMD EPYC), summing to 6.1 min.", "r²SCAN+U single point (20 atoms, 36 k-points, spin-polarised): 24 s on 4 vCPUs (AMD EPYC).", "UppASD, classical Heisenberg Monte Carlo temperature scan with the model's ground state (4 spins and 32 couplings per cell, supercells of some thousands of spins): 27 s on 16 vCPUs (AMD EPYC).", "Together these used 1.8 vCPU-hours."]}}